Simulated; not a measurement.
{"formula": "RbNa2YI6", "space_group": "C2", "property": "electric field gradients and quadrupole couplings", "method": {"name": "r²SCAN+rVV10", "program": "dft", "known_error": "In our tests on 74 crystals, 83 quadrupole couplings of various elements lay typically 10% from the measured ones, and within 25% four times in five, though small ones can be far off."}, "notes": ["The gradients are for atoms at rest. Vzz is the tensor's principal value of largest size. A coupling is the size of eQVzz/h, for the isotope's tabulated quadrupole moment Q (Stone, IAEA, INDC(NDS)-0833, 2021). A site's number counts its element's sites in the structure's order.", "Spin–orbit coupling is left out, which can move the gradients at and beside I. In our tests it moved some heavy elements' by next to nothing, and Bi's in Bi₂Se₃ by over half.", "The remaining notes are on the crystal's structure and ground state.", "The gap of a halide in r²SCAN+rVV10 is typically 25 to 35% too narrow, by our tests.", "With spin–orbit coupling a gap in r²SCAN+rVV10 is usually too narrow, so it needn't be nearer the real one than the gap without."], "caution": "Some of these results are doubtful; see the notes after them.", "values": {"sites": {"Rb": {"Vzz_1e21_V_per_m2": 1.47, "asymmetry": 0.53, "isotope": "87Rb", "quadrupole_coupling_size_MHz": 4.75, "highest_NQR_line_MHz": 2.48}, "Na1": {"Vzz_1e21_V_per_m2": 0.33, "asymmetry": 0.25, "isotope": "23Na", "quadrupole_coupling_size_MHz": 0.825, "highest_NQR_line_MHz": 0.417}, "Na2": {"Vzz_1e21_V_per_m2": 0.129, "asymmetry": 0.96, "isotope": "23Na", "quadrupole_coupling_size_MHz": 0.325, "highest_NQR_line_MHz": 0.186}, "Y": {"Vzz_1e21_V_per_m2": -1.41, "asymmetry": 0.44}, "I1": {"Vzz_1e21_V_per_m2": 18.4, "asymmetry": 0.02, "Vzz_axis": "along its bonds to Na and Y", "isotope": "127I", "quadrupole_coupling_size_MHz": 306, "highest_NQR_line_MHz": 91.7}, "I2": {"Vzz_1e21_V_per_m2": 11.4, "asymmetry": 0.66, "Vzz_axis": "towards a neighbouring Y", "isotope": "127I", "quadrupole_coupling_size_MHz": 190, "highest_NQR_line_MHz": 53.1}, "I3": {"Vzz_1e21_V_per_m2": 11.3, "asymmetry": 0.85, "Vzz_axis": "towards a neighbouring Y", "isotope": "127I", "quadrupole_coupling_size_MHz": 188, "highest_NQR_line_MHz": 50.9}}}, "structure": {"cell": {"a": 8.084, "b": 14.149, "c": 7.622, "beta": 110.82}, "sites": [["Rb", "2a", 0, 0, 0], ["Na", "2a", 0, 0.3366, 0], ["Na", "2b", 0, 0.8466, 0.5], ["Y", "2a", 0, 0.6651, 0], ["I", "4c", 0.2104, 0.5065, 0.2604], ["I", "4c", 0.2251, 0.6836, 0.7571], ["I", "4c", 0.2512, 0.8082, 0.2583]], "relaxed_in": "r²SCAN+rVV10", "starting_structure": "a calculated one, made by putting other elements into a structure from the Materials Project or the Crystallography Open Database and relaxing it with the learned potential PET-OMat"}, "ground_state": {"method": "r²SCAN+rVV10", "program": "dft", "energy_above_hull_meV_per_atom": 43, "magnetic_order": "none"}, "notes_on_the_results": {"notes": ["By Löwdin's projections, I1's p orbital along the axis of Vzz holds 1.77 electrons, and the two across it 1.89 each on average; I2's p orbital along the axis of Vzz holds 1.77 electrons, and the two across it 1.88 each on average; I3's p orbital along the axis of Vzz holds 1.77 electrons, and the two across it 1.88 each on average. These counts move charge from anions to cations, so they compare only between sites with like neighbours, and to about 0.03 electron. In our tests an imbalance of under 0.2 electron followed the gradient poorly.", "Where the asymmetry is near 1, Vzz's sign and axis say little."]}, "run_times": {"this_property": ["r²SCAN+rVV10 single point with electric field gradients (10 atoms, 108 k-points): 18 s on 16 vCPUs (Intel Xeon).", "r²SCAN+rVV10 single point (10 atoms, 108 k-points): 29 s on 16 vCPUs (Intel Xeon).", "Together these used 13 vCPU-minutes."]}}